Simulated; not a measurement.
{"formula": "CsLiCdO2", "space_group": "C2/m", "property": "band gap", "method": {"name": "HSE06, without phonons or spin–orbit coupling, but for the values that name the coupling", "program": "dft", "known_error": "In our tests on 31 oxides and halides of Zn, Cd, Ga, In, Ge, Sn or Sb, HSE06's gap was nearly always narrower than the measured one, by 0.55 eV on average."}, "notes": ["Coordinates of k are in the reciprocal axes of the conventional cell."], "structure": {"cell": {"a": 11.53, "b": 3.681, "c": 8.385, "beta": 101.5}, "sites": [["Cs", "4i", 0.1592, 0, 0.1459], ["Li", "4i", 0.1888, 0, 0.5443], ["Cd", "4i", 0.4526, 0, 0.326], ["O", "4i", 0.1325, 0, 0.7746], ["O", "4i", 0.3606, 0, 0.5512]], "relaxed_in": "r²SCAN", "starting_structure": "a calculated one from the Alexandria database"}, "values": {"band_gap_eV": 2.9, "gap_type": "indirect", "valence_top_at": "zone-boundary point k = (1, 0, 0)", "conduction_bottom_at": "Γ", "least_direct_gap_eV": 2.99, "least_direct_gap_at": "Γ", "band_gap_with_spin_orbit_eV": 2.9}, "ground_state": {"method": "r²SCAN", "program": "dft", "energy_above_hull_meV_per_atom": 1, "band_gap_eV": 2.03, "magnetic_order": "none"}, "notes_on_the_results": {"notes": ["Spin–orbit coupling doesn't change the gap in r²SCAN on this structure, and so is taken not to change HSE06's.", "The remaining notes are on the crystal's structure and ground state.", "The crystal's relaxation began in space group P-1 with 10 atoms in the primitive cell, and ended within 0.03 Å of the higher symmetry of space group C2/m."]}, "run_times": {"this_property": ["HSE06 single point with band energies (10 atoms, 64 k-points, bands at 1 k-point): 16 s on 16 vCPUs (Intel Xeon).", "r²SCAN+SOC single point with band energies (10 atoms, 64 k-points, with a search for the band edges over many further k-points): 17 s on 16 vCPUs (Intel Xeon).", "Together these used 8.8 vCPU-minutes.", "Of these, the runs added for a study of the band edges with spin–orbit coupling (methods run: r²SCAN+SOC) used 4.5 vCPU-minutes.", "A calculation may also rest on runs that weren't added for it."]}}